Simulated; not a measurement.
{"formula": "Zr6BSb2", "space_group": "P-62m", "property": "Mössbauer parameters", "of": {"nucleus": "121Sb"}, "method": {"name": "r²SCAN", "program": "dft", "known_error": "In our tests its isomer shifts missed 16 measured ones by 0.5 mm/s on average, and its quadrupole couplings missed 83 measured ones of various elements, three of them Sb's, by 10% in the median."}, "notes": ["The parameters are for atoms at rest. Velocities are for the γ ray of 37.13 keV. The coupling is eQVzz, for the ground level's tabulated quadrupole moment Q of −543 mb (Stone, IAEA, INDC(NDS)-0833, 2021).", "The isomer shift is against InSb, from the density at the nucleus by a straight line that is fitted to the measured shifts of 16 sites. In our tests that line put InSb itself at +0.47 mm/s, and not at zero. How well it ranks similar crystals hasn't been tested.", "Spin–orbit coupling is left out, which can move the gradients at and beside Sb. In our tests it moved some heavy elements' by next to nothing, and Bi's in Bi₂Se₃ by over half."], "structure": {"cell": {"a": 7.557, "c": 3.755}, "sites": [["Zr", "3f", 0.3935, 0, 0], ["Zr", "3g", 0.7689, 0, 0.5], ["B", "1a", 0, 0, 0], ["Sb", "2d", "1/3", "2/3", 0.5]], "relaxed_in": "r²SCAN", "starting_structure": "a guess, made by putting other elements into another crystal's structure, and relaxing or resizing it with learned potentials"}, "values": {"sites": {"Sb": {"isomer_shift_mm_per_s": 2.22, "quadrupole_coupling_mm_per_s": -0.24, "Vzz_1e21_V_per_m2": 0.55, "asymmetry": 0, "Vzz_axis": "along c"}}}, "ground_state": {"method": "r²SCAN", "program": "dft", "energy_above_hull_meV_per_atom": 0, "magnetic_order": "none"}, "notes_on_the_results": {"notes": ["By Löwdin's projections, Sb's valence shell holds 1.46 s and 3.75 p electrons, of which the p orbital along the axis of Vzz holds 1.24 electrons, and the two across it 1.26 each on average. These counts move charge from anions to cations, so they compare only between sites with like neighbours, and to about 0.03 electron. In our tests an imbalance of under 0.2 electron followed the gradient poorly. In a few test crystals an s electron was worth about −19 mm/s of shift, and a p electron +1."]}, "run_times": {"this_property": ["r²SCAN single point with electric field gradients (9 atoms, 2,662 k-points): 16 s on 16 vCPUs (AMD EPYC).", "r²SCAN single point with electric field gradients (9 atoms, 1,377 k-points): 31 s on 4 vCPUs (AMD EPYC).", "r²SCAN single point (9 atoms, 637 k-points): 24 s on 4 vCPUs (AMD EPYC).", "Together these used 7.9 vCPU-minutes."]}}